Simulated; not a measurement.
{"formula": "CsPaSb2", "space_group": "R-3m", "property": "refractive index and optical absorption", "method": {"name": "r²SCAN+rVV10 by independent particles, moved to HSE06's gap, without excitons, local fields, phonons or spin–orbit coupling", "program": "dft", "known_error": "In our tests on 54 crystals with direct gaps over 1.2 eV, it missed the refractive index measured below the gap by 3% on average, while Abbe numbers were about a quarter too high, and absorption near the edge was often only half the measured."}, "notes": ["If p, d or f levels of Pa and Sb form a band edge, spin–orbit coupling mixes them, which can brighten a weak or forbidden transition, though not one that parity forbids, and can shrink the spread between polarisations. r²SCAN+rVV10 misplaces the f levels of Pa, so the transitions from or to them are unreliable.", "The onsets share the error of HSE06's gap. In our three tests on gaps that end in an empty f level, HSE06 without spin–orbit coupling lay 0 to 1.1 eV above the measured optical gap.", "Coordinates of k are in the reciprocal axes of the conventional cell.", "The remaining notes are on the crystal's structure and ground state.", "Few compounds of Pa have been made, so a missing competing phase is likelier than usual.", "Without spin–orbit coupling, a narrow gap in r²SCAN+rVV10 of a compound of Sb, Te, Hg or Tl can be too wide as well as too narrow.", "With spin–orbit coupling a gap in r²SCAN+rVV10 is usually too narrow, so it needn't be nearer the real one than the gap without."], "caution": "Some of these results are doubtful; see the notes after them.", "values": {"refractive_index_at_long_wavelengths": 3.28, "electronic_permittivity": 10.8, "refractive_index_at_589_nm": 3.47, "refractive_index_at_589_nm_by_polarisation": {"across c": 3.45, "along c": 3.56}, "birefringence_at_long_wavelengths": 0.754, "birefringence_at_589_nm": 0.113, "abbe_number": null, "onset_of_direct_absorption_at_1_per_μm_eV": 1.57, "onset_above_band_gap_eV": 0.16, "onset_of_direct_absorption_at_10_per_μm_eV": 1.71, "direct_absorption_at_589_nm_per_μm": 20, "efficiency_of_an_ideal_solar_cell_0.5_μm_thick_by_direct_absorption_percent": 26.7}, "structure": {"cell": {"a": 4.541, "c": 26.431}, "sites": [["Cs", "3a", 0, 0, 0], ["Pa", "3b", 0, 0, 0.5], ["Sb", "6c", 0, 0, 0.2266]], "relaxed_in": "r²SCAN+rVV10", "starting_structure": "a calculated one from the Alexandria database"}, "ground_state": {"method": "r²SCAN+rVV10", "program": "dft", "energy_above_hull_meV_per_atom": 32, "magnetic_order": "none"}, "notes_on_the_results": {"notes": ["Every transition is moved up by 0.55 eV, which makes the least direct gap 1.56 eV, as in HSE06. The band gap in HSE06 is 1.41 eV, and without phonons nothing is absorbed between the two.", "The transition across r²SCAN+rVV10's least direct gap, at a point near k = (0.25, 0.07, 1), is weak: its Kane energy 2|p|²/m is 0.04 eV, as a mean over polarisations (0.06 across c and 0.00 along c). The first transition at that point whose mean Kane energy is 1 eV or more lies 2.55 eV higher.", "Some polarisation reaches 1 per μm at 1.56 eV, and at 1.66 eV all of them do, a spread of 0.10 eV. By axis, it is first reached at 1.56 eV across c and 1.66 eV along c.", "Up to 9 eV, the mean ε₂, smoothed by 0.1 eV, has 5 peaks, of which the lowest in energy and the most prominent are 16 at 1.9 eV, 16 at 2.7 eV, 7.6 at 4.5 eV and 7.8 at 5.7 eV.", "Light of 589 nm lies above the direct gap, so the index there is the real part of a complex one, which we haven't tested and which can change fast with the wavelength. The mean index doesn't rise from 656 nm to 486, where it is 4.18 and 3.55, so it has no Abbe number.", "Sunlight (AM1.5G) offers 32.6 mA/cm² above the band gap of 1.41 eV, of which a film 500 nm thick on a mirror, with no reflection at its front, absorbs 26.3 by direct transitions. With only the radiative loss of a perfect absorber with that gap, a film's efficiency would be 26.7%.", "Spin–orbit coupling, which is left out, narrows the least direct gap by 0.09 eV, and may move the onsets by as much."]}, "run_times": {"this_property": ["HSE06 single point with band energies (4 atoms, 100 k-points, bands at 5 k-points): 68 s on 16 vCPUs (Intel Xeon).", "r²SCAN+rVV10 single point with independent-particle optics (4 atoms, 256 k-points, 65 bands, k·p interpolation between the k-points): 36 s on 4 vCPUs (Intel Xeon).", "r²SCAN+rVV10 single point with independent-particle optics (4 atoms, 256 k-points, 1 k-point for the optics, 20 empty bands): 28 s on 4 vCPUs (Intel Xeon).", "Together these used 22 vCPU-minutes."]}}